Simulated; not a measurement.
{"formula": "Mo2SeS3", "space_group": "P-6m2", "property": "Seebeck coefficient against doping and temperature", "of": {"carriers": "electrons"}, "method": {"name": "Boltzmann equation at a constant relaxation time, on r²SCAN's bands with spin–orbit coupling and without rVV10", "program": "The DFT code and BoltzTraP2 26.3.1", "known_error": "In our tests on 18 doped crystals with gaps under 1 eV in r²SCAN, it missed 76 measured coefficients by 24 μV/K in the median, and nine in ten by under 100. Our checks add no k-points between the lines that a note describes, so a value can occasionally be off by several times what they show, above all where many bands cross near an edge, as in a supercell."}, "notes": ["Each mass is that of one parabolic band with as many electrons and the same conductivity or Seebeck coefficient. Those are of the electrons alone, and count the undoped crystal's own among them.", "While one sign of carrier conducts, the coefficient depends on how the relaxation time changes with energy, and not on its length. The second set of values has scattering in proportion to the density of states, which in doped crystals missed measurements by more, nearly always falling short, and sometimes had the wrong sign.", "The highest power factor is sought among the dopings of 10¹⁷ to 10²¹ per cm³ that give the coefficient the carriers' own sign, and leave the Fermi level within 0.5 eV of the gap.", "Doping only moves the Fermi level in the static crystal's bands, which is crude at 10²¹ per cm³. Phonon drag and polarons are left out, and whether the crystal can be so doped or so heated isn't calculated."], "caution": "Some of these results are doubtful; see the notes after them.", "values": {"net_doping_per_cm3": [1e+18, 1e+19, 1e+20, 1e+21], "seebeck_coefficient_microvolt_per_K": {"300 K": [-575, -377, -181, -57], "600 K": [-652, -456, -261, -105], "900 K": [-336, -499, -317, -143]}, "seebeck_coefficient_with_scattering_by_density_of_states_microvolt_per_K": {"300 K": [-563, -364, -167, -3], "600 K": [-612, -417, -218, -38], "900 K": [-156, -433, -257, -72]}, "seebeck_coefficient_by_axis_microvolt_per_K": {"a": {"300 K": [-575, -377, -181, -53], "600 K": [-650, -454, -258, -101], "900 K": [-361, -496, -312, -137]}, "c": {"300 K": [null, null, null, -141], "600 K": [-865, -691, -483, null], "900 K": [null, null, null, null]}}, "conductivity_over_relaxation_time_1e18_per_ohm_m_s": {"300 K": [0.041, 0.41, 4.0, 33], "600 K": [0.037, 0.37, 3.6, 31], "900 K": [0.076, 0.33, 3.2, 27]}, "conductivity_over_relaxation_time_by_axis_1e18_per_ohm_m_s": {"a": {"300 K": [0.062, 0.62, 6.0, 48], "600 K": [0.055, 0.55, 5.4, 44], "900 K": [0.11, 0.48, 4.6, 39]}, "c": {"300 K": [null, null, null, 3.9], "600 K": [0.0014, 0.014, 0.16, null], "900 K": [null, null, null, null]}}, "undoped_seebeck_coefficient_microvolt_per_K": {"600 K": -175, "900 K": -126}, "undoped_seebeck_coefficient_with_scattering_by_density_of_states_microvolt_per_K": {"600 K": null, "900 K": 60}, "undoped_seebeck_coefficient_by_axis_microvolt_per_K": {"a": {"600 K": -236, "900 K": -163}, "c": {"600 K": null, "900 K": null}}, "undoped_conductivity_over_relaxation_time_1e18_per_ohm_m_s": {"600 K": 0.0025, "900 K": 0.066}, "undoped_conductivity_over_relaxation_time_by_axis_1e18_per_ohm_m_s": {"a": {"600 K": 0.0034, "900 K": 0.091}, "c": {"600 K": null, "900 K": null}}, "undoped_carriers_of_each_sign_per_cm3": {"600 K": 3.9e+16, "900 K": 1.2e+18}, "fermi_level_above_the_conduction_band_bottom_eV": {"300 K": [-0.12, -0.06, 0.01, 0.18], "600 K": [-0.28, -0.16, -0.04, 0.15], "900 K": [-0.43, -0.29, -0.11, 0.12]}, "conductivity_mass_in_electron_masses": {"300 K": [0.68, 0.68, 0.7, 0.85], "600 K": [0.76, 0.76, 0.77, 0.91], "900 K": [0.87, 0.87, 0.88, 1.0]}, "seebeck_mass_in_electron_masses": {"300 K": [1.9, 1.9, 1.8, 1.9], "600 K": [1.7, 1.7, 1.7, 1.9], "900 K": [1.8, 1.8, 1.8, 1.9]}, "highest_power_factor_over_relaxation_time_1e10_W_per_m_K2_s": {"300 K": 13, "600 K": 34, "900 K": 57}, "doping_at_that_power_factor_per_cm3": {"300 K": 1e+20, "600 K": 9e+20, "900 K": 9e+20}, "seebeck_coefficient_at_that_power_factor_microvolt_per_K": {"300 K": -169, "600 K": -113, "900 K": -151}, "gap_of_these_bands_eV": 0.86}, "structure": {"cell": {"a": 3.204, "c": 25.206}, "sites": [["Mo", "1a", 0, 0, 0], ["Mo", "1b", 0, 0, 0.5], ["Mo", "2h", "1/3", "2/3", 0.2456], ["Se", "2h", "1/3", "2/3", 0.4328], ["S", "2g", 0, 0, 0.1843], ["S", "2g", 0, 0, 0.307], ["S", "2h", "1/3", "2/3", 0.0613]], "relaxed_in": "r²SCAN+rVV10", "starting_structure": "a calculated one from the Alexandria database"}, "ground_state": {"method": "r²SCAN+rVV10", "program": "dft", "energy_above_hull_meV_per_atom": 9, "magnetic_order": "none"}, "notes_on_the_results": {"notes": ["The undoped crystal's own electrons and holes change the coefficient by 10 μV/K or more up to 10¹⁹ per cm³ at 900 K, and the second set's often at heavier doping and lower temperature too. Those values hang on the gap, and on giving electrons and holes the same relaxation time. r²SCAN usually makes a gap too narrow.", "The bands have a gap of 0.86 eV, against a gap of 0.87 eV without spin–orbit coupling.", "The sums count the calculated bands' states within 1.2 eV of the band edges, with BoltzTraP2's limit on the Fermi function's argument (fd._FD_XMAX) set to 60. For the second set, our script finds the mean squared velocity at each energy in bins of 0.005 meV, on up to eight randomly shifted k-meshes.", "BoltzTraP2 interpolated the bands from 252 k-points that symmetry leaves distinct, and misses further points near the edges by about 1 meV. The crystal's lattice planes lie up to 25.2 Å apart, so each k-point near a band edge was put on a line of 16 across the zone, at right angles to those planes. As a check, the sums were repeated with lines of half as many, and with a Fourier series that is smoother from one line to the next, each time with other random shifts. That changes the given tables of Seebeck coefficients and conductivities by 5% or less, with a coefficient's size taken as at least 86 μV/K and at most 500. Any that it changes by over 5%, or doesn't give, is null, as is an axis's coefficient wherever its conductivity is. So is any mass or power factor that rests on one, or itself changes by over 10%, or whose best doping isn't settled.", "The undoped values hang on the gap, and the coefficient above all on the assumption that electrons and holes have the same relaxation time. At 900 K the two sets disagree even in its sign, so the bands alone don't settle it. At 600 K they hold only for a perfect crystal, since a real one's defects can outnumber so few carriers. At 300 K so few carriers cross the gap that they aren't given.", "The values without an axis are for grains of all orientations side by side. It can conduct under 5% as well along c as it does at best, so the coefficient there is of little use, and a few carriers of the other sign can set it.", "The remaining notes are on the crystal's structure and ground state.", "The crystal's relaxation began in space group P3m1 with 12 atoms in the primitive cell, and ended within 0.03 Å of the higher symmetry of space group P-6m2.", "At its size, the gap in r²SCAN+rVV10 is typically 20 to 40% too narrow, by our tests, and can be under half the real one."]}, "run_times": {"this_property": ["r²SCAN single point, 2 runs (12 atoms): 6 s (49 k-points) and 17 s (288 k-points) on 4 vCPUs (AMD EPYC).", "r²SCAN single point with band energies (12 atoms, 200 k-points, bands at 91 k-points): 9 s on 16 vCPUs (AMD EPYC).", "r²SCAN single point with band energies (12 atoms, 200 k-points, bands at 13 k-points): 15 s on 4 vCPUs (AMD EPYC).", "r²SCAN+SOC single point with band energies, 4 runs (12 atoms, 162 k-points): from 20 s (bands at 6 k-points) to 3.7 min (bands at 192 k-points) on 16 vCPUs, summing to 5.1 min.", "BoltzTraP2, band interpolation and Boltzmann transport, 3 runs (12 atoms, 24 bands): from 33 s (140 irreducible k-points) to 91 s (252 irreducible k-points) on 4 vCPUs (AMD EPYC), summing to 3.3 min.", "Together these used 1.7 vCPU-hours."]}}